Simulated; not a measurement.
{"formula": "RuRh6Pt", "space_group": "P4/mmm", "property": "Bader charges", "method": {"name": "r²SCAN, with Bader's analysis of the density", "program": "our DFT code", "known_error": "In our tests on over 100 crystals, our DFT code's and VASP's mean charges of an element differed by 0.01 e in the median, and by about 0.3 e at most, in perchlorates, where our DFT code's match a calculation with all the electrons."}, "notes": ["Sites are numbered by element in the order of the structure's list, and are given only where an element's atoms differ by 0.05 e or more.", "A Bader charge is not an oxidation state: in a salt it's usually smaller, and in an alloy it also counts how the atoms share the space.", "Our own script averages the atoms' charges, and gives any maximum of the density on a bond between two like atoms of a non-metal or metalloid to those atoms.", "Electrons between the atoms, as in an electride, count as an atom's unless the density has a maximum there.", "The values leave out spin–orbit coupling."], "structure": {"cell": {"a": 3.81, "c": 7.646}, "sites": [["Ru", "1a", 0, 0, 0], ["Rh", "1c", 0.5, 0.5, 0], ["Rh", "1d", 0.5, 0.5, 0.5], ["Rh", "4i", 0, 0.5, 0.2436], ["Pt", "1b", 0, 0, 0.5]], "relaxed_in": "r²SCAN", "starting_structure": "a calculated one from the Alexandria database"}, "values": {"mean_charges_e": {"Ru": 0.24, "Rh": 0.02, "Pt": -0.34}, "charges_of_unlike_sites_e": {"Rh1": -0.03, "Rh2": 0.08, "Rh3": 0.01}, "mean_basin_volumes_Å3": {"Ru": 13.4, "Rh": 13.6, "Pt": 15.9}}, "ground_state": {"method": "r²SCAN", "program": "our DFT code", "energy_above_hull_meV_per_atom": 6, "magnetic_order": "none"}, "run_times": {"this_property": ["Our DFT code, r²SCAN single point with Bader charges (8 atoms, 810 k-points): 23 s on 4 vCPUs (AMD EPYC)."]}}